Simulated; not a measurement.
{"series": "H₂ molecules in amorphous Ga₂O₃", "what_changes": "the site", "about": "These values are gathered from the members' own records, and the series may have further members that aren't given here. A pair of members is compared in the methods that have both. The methods disagree on it if two put it in opposite orders, each by more than any stated margin, and it's otherwise too close to tell if one is within that margin. Signs are counted likewise. A percentage is null where the mean size is within the margin. Agreement between methods doesn't show that they're right.", "quantities": [{"quantity": "the formation energy at charge 0, where H₂ stays whole, in eV", "methods_and_checks": ["Plane-wave PAW DFT, in periodic amorphous cells of about 72 metal atoms that a learned potential quenched and r²SCAN relaxed. r²SCAN found the structures, and the hybrids are single points there. DD-PBE0 has 1/ε∞ of exact exchange, and HISS is a double range-separated hybrid. \"HSE06, relaxed\" is no single point, but has each structure converged again in HSE06. At each charge DFT relaxed starting structures about the site, and for a full shell that stayed there a learned potential proposed more. The lowest form at the site was taken, which needn't be the lowest in the cell. Where hops were searched, it then settled, step by step, into any lower minimum that it reaches with its electrons kept, either over less than 0.2 eV or, if that minimum is no hop away, by a way no higher than its lowest hop. Values are for the settled form unless they say otherwise. Only intact H₂ was searched, and a split pair may lie lower. Its turning is treated as a harmonic vibration, which is crude in a wide void. A formation energy has the Fermi level at the conduction edge, counts O from ½O₂ and H from ½H₂ at rest, and has Kumagai and Oba's correction for a charge's images. A level (q/q′) is the Fermi level at which those charges tie. Levels are counted from the same method's conduction edge in the perfect cell, with its atoms at rest, so a negative one is in the gap and a positive one in the band. A site that has no such form, as one that traps nothing, has no value. From each method's conduction edge, 29 levels lay on average 0.57 eV higher in r²SCAN than in the RPA with G₀W₀'s edge, and 0.40 higher in HSE06 (19 and 14% of G₀W₀'s gap). DD-PBE0's and HISS's differed from the RPA's by 2 and 5% of it (root mean squares), though their gaps are 17% wider. In a larger sample r²SCAN's offset from the RPA was about 60% greater in Ga₂O₃ than in In-rich films, and HSE06's 35% (from seven and eight levels), so both probably understate a fall in levels with Ga. Shallow forms may ionise in a larger cell, and are commonest in films with little Ga. We found no measured energy of H₂ in such a film, so that is unchecked. In crystalline ZnO, r²SCAN's harmonic H–H stretch was 1.4% under the one that measured lines imply."], "members": [{"member": "cell 1, site 133", "r²SCAN": -0.04, "HSE06": 0.02, "DD-PBE0": 0.02, "HISS": 0.0, "HSE06, relaxed": 0.02}, {"member": "cell 2, site 154", "r²SCAN": 0.05, "HSE06": 0.15, "DD-PBE0": 0.14, "HISS": 0.12, "HSE06, relaxed": 0.16}, {"member": "cell 3, site 82", "r²SCAN": 0.38, "HSE06": 0.48, "DD-PBE0": 0.45, "HISS": 0.4, "HSE06, relaxed": 0.48}, {"member": "cell 4, site 153", "r²SCAN": 0.17, "HSE06": 0.28, "DD-PBE0": 0.26, "HISS": 0.22, "HSE06, relaxed": 0.28}, {"member": "cell 5, site 94", "r²SCAN": 0.02, "HSE06": 0.09, "DD-PBE0": 0.07, "HISS": 0.03, "HSE06, relaxed": 0.09}, {"member": "cell 6, site 110", "r²SCAN": 0.01, "HSE06": 0.1, "DD-PBE0": 0.08, "HISS": 0.04, "HSE06, relaxed": 0.1}, {"member": "cell 7, site 178", "r²SCAN": 0.24, "HSE06": 0.34, "DD-PBE0": 0.32, "HISS": 0.29, "HSE06, relaxed": 0.34}, {"member": "cell 8, site 104", "r²SCAN": 0.12, "HSE06": 0.27, "DD-PBE0": 0.27, "HISS": 0.29, "HSE06, relaxed": 0.27}], "agreement": {"margin": 0.05, "all methods": {"on_each_member's_sign": {"agree": 4, "disagree": 0, "too_close_to_tell": 4}, "on_each_pair's_order": {"agree": 21, "disagree": 0, "too_close_to_tell": 7}}, "HSE06 against r²SCAN": {"on_each_member's_sign": {"agree": 4, "disagree": 0, "too_close_to_tell": 4}, "on_each_pair's_order": {"agree": 23, "disagree": 0, "too_close_to_tell": 5}, "mean_difference": 0.0975, "mean_absolute_difference_as_percent_of_the_mean_size": 75.7, "mean_absolute_difference_in_changes_between_members_as_percent_of_their_mean_size": 18.7}, "DD-PBE0 against r²SCAN": {"on_each_member's_sign": {"agree": 4, "disagree": 0, "too_close_to_tell": 4}, "on_each_pair's_order": {"agree": 21, "disagree": 0, "too_close_to_tell": 7}, "mean_difference": 0.0825, "mean_absolute_difference_as_percent_of_the_mean_size": 64.1, "mean_absolute_difference_in_changes_between_members_as_percent_of_their_mean_size": 20.0}, "HISS against r²SCAN": {"on_each_member's_sign": {"agree": 4, "disagree": 0, "too_close_to_tell": 4}, "on_each_pair's_order": {"agree": 21, "disagree": 0, "too_close_to_tell": 7}, "mean_difference": 0.055, "mean_absolute_difference_as_percent_of_the_mean_size": 42.7, "mean_absolute_difference_in_changes_between_members_as_percent_of_their_mean_size": 31.2}, "HSE06, relaxed against r²SCAN": {"on_each_member's_sign": {"agree": 4, "disagree": 0, "too_close_to_tell": 4}, "on_each_pair's_order": {"agree": 23, "disagree": 0, "too_close_to_tell": 5}, "mean_difference": 0.0988, "mean_absolute_difference_as_percent_of_the_mean_size": 76.7, "mean_absolute_difference_in_changes_between_members_as_percent_of_their_mean_size": 19.3}}}, {"quantity": "the barrier of the lowest hop found at charge 0 (from H₂ to one H on metal and a hydroxyl), in eV", "methods_and_checks": ["Plane-wave PAW DFT, in periodic amorphous cells of about 72 metal atoms that a learned potential quenched and r²SCAN relaxed. r²SCAN found the structures, and the hybrids are single points there. DD-PBE0 has 1/ε∞ of exact exchange, and HISS is a double range-separated hybrid. \"HSE06, relaxed\" is no single point, but has each structure converged again in HSE06. At each charge DFT relaxed starting structures about the site, and for a full shell that stayed there a learned potential proposed more. The lowest form at the site was taken, which needn't be the lowest in the cell. Where hops were searched, it then settled, step by step, into any lower minimum that it reaches with its electrons kept, either over less than 0.2 eV or, if that minimum is no hop away, by a way no higher than its lowest hop. Values are for the settled form unless they say otherwise. Only intact H₂ was searched, and a split pair may lie lower. Its turning is treated as a harmonic vibration, which is crude in a wide void. A hop moves an O or H by over 1.5 Å to another site, or changes what an H is bonded to. It keeps any trapped electrons at every minimum and saddle on its way, and in r²SCAN has a barrier back of at least 0.15 eV. Its barrier is r²SCAN's highest saddle over the start, with no zero-point energy or correction for images. Where it has several, those within 0.1 eV of that one were tested too, and some lower ones, as where its prefactor is large. Its rate adds the waiting time over any of them that lengthens the wait by a quarter or more in some method. An untested one may still be the slowest. A rate is along that one way, and counts no time in any minimum but the start. A hop's end may fall further. A single hop may be undone, so these aren't the activation energies of diffusion. A hop is a site's lowest of its sort in r²SCAN, even where the defect would sooner ionise. A site has no value where none of that sort was converged, and may have none where its search suggests a lower one, so those that have one needn't be typical. Nor has it one in a method in which the hop is shallow, with a filled level at its start or a counted saddle over the conduction edge or within 0.3 eV of it. Against the RPA at the same structures, 36 barriers of defects with H were on average 12% lower in r²SCAN, and 7 to 8% in HSE06 and DD-PBE0, while HISS's scattered by 12%. For 24 of bare vacancies, the root mean square difference was 5% in HSE06 and DD-PBE0, 10% in r²SCAN and 14% in HISS. Converged again in cells eight times as large, in r²SCAN at the lower cutoff, 61 barriers moved by 0.10 eV (root mean square; 12% of their mean), and most where the defect rearranges the film widely. Nine more had saddles whose filled level lay over r²SCAN's conduction edge or within 0.3 eV of it, and at least four of those ionised. Even with their electrons kept at the defect, the nine fell by 25% on average (17% in HSE06 at those structures), and two by over 75%. We found no measured barrier or rate that is known to be this defect's, so these values are unchecked. Models of films' anneals and transistors' drift that were built on like calculations have missed their tests against measurements."], "members": [{"member": "cell 1, site 133", "r²SCAN": 1.23, "HSE06": 1.29, "DD-PBE0": 1.31, "HISS": 1.32, "HSE06, relaxed": 1.29}, {"member": "cell 2, site 154", "r²SCAN": 0.4, "HSE06": 0.45, "DD-PBE0": 0.5, "HISS": 0.57, "HSE06, relaxed": 0.46}, {"member": "cell 3, site 82", "r²SCAN": 1.18, "HSE06": 1.19, "DD-PBE0": 1.23, "HISS": 1.34, "HSE06, relaxed": 1.2}, {"member": "cell 4, site 153", "r²SCAN": 0.88, "HSE06": 0.87, "DD-PBE0": 0.89, "HISS": 0.99, "HSE06, relaxed": 0.87}, {"member": "cell 5, site 94", "r²SCAN": 0.97, "HSE06": 1.02, "DD-PBE0": 1.05, "HISS": 1.14, "HSE06, relaxed": 1.03}, {"member": "cell 6, site 110", "r²SCAN": 0.77, "HSE06": 0.71, "DD-PBE0": 0.7, "HISS": 0.68, "HSE06, relaxed": 0.74}, {"member": "cell 7, site 178", "r²SCAN": 1.2, "HSE06": 1.18, "DD-PBE0": 1.18, "HISS": 1.26, "HSE06, relaxed": 1.16}, {"member": "cell 8, site 104", "r²SCAN": 0.46, "HSE06": 0.44, "DD-PBE0": 0.43, "HISS": 0.43, "HSE06, relaxed": 0.44}], "agreement": {"margin": 0.05, "all methods": {"on_each_member's_sign": {"agree": 8, "disagree": 0}, "on_each_pair's_order": {"agree": 24, "disagree": 1, "too_close_to_tell": 3}}, "HSE06 against r²SCAN": {"on_each_member's_sign": {"agree": 8, "disagree": 0}, "on_each_pair's_order": {"agree": 24, "disagree": 0, "too_close_to_tell": 4}, "mean_difference": 0.0075, "mean_absolute_difference_as_percent_of_the_mean_size": 3.9, "mean_absolute_difference_in_changes_between_members_as_percent_of_their_mean_size": 13.1}, "DD-PBE0 against r²SCAN": {"on_each_member's_sign": {"agree": 8, "disagree": 0}, "on_each_pair's_order": {"agree": 24, "disagree": 1, "too_close_to_tell": 3}, "mean_difference": 0.025, "mean_absolute_difference_as_percent_of_the_mean_size": 6.2, "mean_absolute_difference_in_changes_between_members_as_percent_of_their_mean_size": 19.2}, "HISS against r²SCAN": {"on_each_member's_sign": {"agree": 8, "disagree": 0}, "on_each_pair's_order": {"agree": 24, "disagree": 1, "too_close_to_tell": 3}, "mean_difference": 0.08, "mean_absolute_difference_as_percent_of_the_mean_size": 12.4, "mean_absolute_difference_in_changes_between_members_as_percent_of_their_mean_size": 29.0}, "HSE06, relaxed against r²SCAN": {"on_each_member's_sign": {"agree": 8, "disagree": 0}, "on_each_pair's_order": {"agree": 24, "disagree": 0, "too_close_to_tell": 4}, "mean_difference": 0.0125, "mean_absolute_difference_as_percent_of_the_mean_size": 4.2, "mean_absolute_difference_in_changes_between_members_as_percent_of_their_mean_size": 13.1}}}, {"quantity": "the barrier of the lowest hop found at charge 0 (H₂ moves to another place), in eV", "methods_and_checks": ["Plane-wave PAW DFT, in periodic amorphous cells of about 72 metal atoms that a learned potential quenched and r²SCAN relaxed. r²SCAN found the structures, and the hybrids are single points there. DD-PBE0 has 1/ε∞ of exact exchange, and HISS is a double range-separated hybrid. \"HSE06, relaxed\" is no single point, but has each structure converged again in HSE06. At each charge DFT relaxed starting structures about the site, and for a full shell that stayed there a learned potential proposed more. The lowest form at the site was taken, which needn't be the lowest in the cell. Where hops were searched, it then settled, step by step, into any lower minimum that it reaches with its electrons kept, either over less than 0.2 eV or, if that minimum is no hop away, by a way no higher than its lowest hop. Values are for the settled form unless they say otherwise. Only intact H₂ was searched, and a split pair may lie lower. Its turning is treated as a harmonic vibration, which is crude in a wide void. A hop moves an O or H by over 1.5 Å to another site, or changes what an H is bonded to. It keeps any trapped electrons at every minimum and saddle on its way, and in r²SCAN has a barrier back of at least 0.15 eV. Its barrier is r²SCAN's highest saddle over the start, with no zero-point energy or correction for images. Where it has several, those within 0.1 eV of that one were tested too, and some lower ones, as where its prefactor is large. Its rate adds the waiting time over any of them that lengthens the wait by a quarter or more in some method. An untested one may still be the slowest. A rate is along that one way, and counts no time in any minimum but the start. A hop's end may fall further. A single hop may be undone, so these aren't the activation energies of diffusion. A hop is a site's lowest of its sort in r²SCAN, even where the defect would sooner ionise. A site has no value where none of that sort was converged, and may have none where its search suggests a lower one, so those that have one needn't be typical. Nor has it one in a method in which the hop is shallow, with a filled level at its start or a counted saddle over the conduction edge or within 0.3 eV of it. Against the RPA at the same structures, 36 barriers of defects with H were on average 12% lower in r²SCAN, and 7 to 8% in HSE06 and DD-PBE0, while HISS's scattered by 12%. For 24 of bare vacancies, the root mean square difference was 5% in HSE06 and DD-PBE0, 10% in r²SCAN and 14% in HISS. Converged again in cells eight times as large, in r²SCAN at the lower cutoff, 61 barriers moved by 0.10 eV (root mean square; 12% of their mean), and most where the defect rearranges the film widely. Nine more had saddles whose filled level lay over r²SCAN's conduction edge or within 0.3 eV of it, and at least four of those ionised. Even with their electrons kept at the defect, the nine fell by 25% on average (17% in HSE06 at those structures), and two by over 75%. We found no measured barrier or rate that is known to be this defect's, so these values are unchecked. Models of films' anneals and transistors' drift that were built on like calculations have missed their tests against measurements."], "members": [{"member": "cell 1, site 133", "r²SCAN": 1.41, "HSE06": 1.44, "DD-PBE0": 1.42, "HISS": 1.43, "HSE06, relaxed": 1.44}, {"member": "cell 2, site 154", "r²SCAN": 1.36, "HSE06": 1.36, "DD-PBE0": 1.38, "HISS": 1.43, "HSE06, relaxed": 1.36}, {"member": "cell 3, site 82", "r²SCAN": 1.55, "HSE06": 1.49, "DD-PBE0": 1.46, "HISS": 1.42, "HSE06, relaxed": 1.49}, {"member": "cell 4, site 153", "r²SCAN": 1.31, "HSE06": 1.29, "DD-PBE0": 1.28, "HISS": 1.31, "HSE06, relaxed": 1.29}, {"member": "cell 5, site 94", "r²SCAN": 1.31, "HSE06": 1.33, "DD-PBE0": 1.33, "HISS": 1.36, "HSE06, relaxed": 1.33}, {"member": "cell 6, site 110", "r²SCAN": 1.87, "HSE06": 1.81, "DD-PBE0": 1.79, "HISS": 1.85, "HSE06, relaxed": 1.84}, {"member": "cell 7, site 178", "r²SCAN": 1.04, "HSE06": 1.03, "DD-PBE0": 1.03, "HISS": 1.09, "HSE06, relaxed": 1.03}, {"member": "cell 8, site 104", "r²SCAN": 1.34, "HSE06": 1.31, "DD-PBE0": 1.31, "HISS": 1.33, "HSE06, relaxed": 1.31}], "agreement": {"margin": 0.05, "all methods": {"on_each_member's_sign": {"agree": 8, "disagree": 0}, "on_each_pair's_order": {"agree": 19, "disagree": 0, "too_close_to_tell": 9}}, "HSE06 against r²SCAN": {"on_each_member's_sign": {"agree": 8, "disagree": 0}, "on_each_pair's_order": {"agree": 20, "disagree": 0, "too_close_to_tell": 8}, "mean_difference": -0.0163, "mean_absolute_difference_as_percent_of_the_mean_size": 2.1, "mean_absolute_difference_in_changes_between_members_as_percent_of_their_mean_size": 15.4}, "DD-PBE0 against r²SCAN": {"on_each_member's_sign": {"agree": 8, "disagree": 0}, "on_each_pair's_order": {"agree": 20, "disagree": 0, "too_close_to_tell": 8}, "mean_difference": -0.0238, "mean_absolute_difference_as_percent_of_the_mean_size": 2.6, "mean_absolute_difference_in_changes_between_members_as_percent_of_their_mean_size": 19.2}, "HISS against r²SCAN": {"on_each_member's_sign": {"agree": 8, "disagree": 0}, "on_each_pair's_order": {"agree": 19, "disagree": 0, "too_close_to_tell": 9}, "mean_difference": 0.00375, "mean_absolute_difference_as_percent_of_the_mean_size": 3.1, "mean_absolute_difference_in_changes_between_members_as_percent_of_their_mean_size": 26.6}, "HSE06, relaxed against r²SCAN": {"on_each_member's_sign": {"agree": 8, "disagree": 0}, "on_each_pair's_order": {"agree": 20, "disagree": 0, "too_close_to_tell": 8}, "mean_difference": -0.0125, "mean_absolute_difference_as_percent_of_the_mean_size": 1.8, "mean_absolute_difference_in_changes_between_members_as_percent_of_their_mean_size": 13.4}}}]}